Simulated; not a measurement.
{"material": "amorphous Zr₀.₇Si₀.₃O₂ on 4H-SiC", "family": "amorphous insulators on GaN and silicon carbide", "design": {"channel": "4H-SiC", "host": "Zr", "guest": "Si", "share": 0.3, "nitrogen": 0}, "what": "one periodic stack of amorphous Zr₀.₇Si₀.₃O₂ and 4H-SiC(0001), with two interfaces", "formula": "Zr23C120H24O78Si130", "method": "Quenched from the melt with the learned potential PET-MAD, and partly relaxed in r²SCAN with the channel's inner planes held. The barriers use this stack's line-up, HSE06 edges for the channel, and dielectric-dependent PBE0 edges for the vibrating glass. The channel is two mirrored halves, whose backs are capped with hydrogen and face each other across a gap.", "check_against_measurements": {"summary": "Barriers for holes were compared with 18 photoemission values from three groups, mostly of simple oxides on GaN. A change of insulator within one group's values was 0.63 eV off, against 1.03 eV for predicting no change, but among the metal oxides alone it was hardly better than predicting no change. Barriers for electrons failed the same check (1.6 eV off, no better than no change), and oxynitrides, the interface's own dipole and the other properties are unchecked.", "properties": {"barrier for holes": {"bar": "missed, with an error in a change of 0.63 eV, where 0.5 was allowed and predicting no change gives 1.03", "least_change_taken_as_resolved": "0.65 eV"}}, "failed": {"barrier for electrons": "an error in a change of 1.63 eV, against a bar of 0.50 and 1.60 for predicting no change"}}, "known_limit": "Against 12 measured cases on GaN and SiC, ten of this method's conduction edges were within about 0.8 eV, as often high as low. MgO's was about 3 eV too low, and that of an oxide of Al and Ti 1.5 eV too high. So a change in the barrier for electrons between insulators was no better than predicting none.", "caveats": ["By our own rule, a cell is partly crystallised if its cations' strongest Bragg peak is over half a perfect crystal's. Glassy ones have 0.15 to 0.4 of it, and some lie between.", "The hybrid's gaps of these glasses can miss those of real films by about 2 eV either way. Silica's is 9.9 eV against a measured 8.9 (Afanas'ev and Stesmans, 2000), and MgO's barriers on GaN are 2.3 eV for holes and 0.1 for electrons, against a measured 1.2 and 2.8 (Supardan and colleagues, 2019)."], "quench_ps": 13.8, "partly_crystallised": false, "strongest_bragg_peak_of_the_cations": 0.327, "barriers_ev": {"electrons": 0.623, "holes": 2.461}, "r2scan_gap_at_one_k_point_ev": 2.527, "largest_force_left_ev_angstrom": 0.094, "structure_from_learned_potential": {"lattice_angstrom": [[9.228, 5.328, 0.0], [-9.228, 5.328, 0.0], [0.0, 0.0, 44.791]], "sites_fractional": [["Si", 0.9925, 0.4983, 0.6148], ["Si", 0.1672, 0.8337, 0.6143], ["Si", 0.0031, 0.002, 0.6141], ["Si", 0.1621, 0.3315, 0.6122], ["Si", 0.3316, 0.6706, 0.6115], ["Si", 0.3333, 0.17, 0.6121], ["Si", 0.5012, 0.5083, 0.6133], ["Si", 0.6663, 0.8343, 0.6115], ["Si", 0.4994, 0.0002, 0.6118], ["Si", 0.6641, 0.3345, 0.6109], ["Si", 0.8325, 0.6682, 0.6109], ["Si", 0.8308, 0.1665, 0.6129], ["C", 0.1618, 0.665, 0.5992], ["C", 0.3325, 0.0008, 0.5987], ["C", 0.1653, 0.1676, 0.598], ["C", 0.3315, 0.5012, 0.5989], ["C", 0.4998, 0.8341, 0.5975], ["C", 0.4989, 0.339, 0.5986], ["C", 0.6662, 0.6689, 0.5976], ["C", 0.8347, 0.001, 0.5989], ["C", 0.6654, 0.1673, 0.5978], ["C", 0.8321, 0.5014, 0.5978], ["C", 0.0014, 0.8351, 0.5991], ["C", 0.9967, 0.3344, 0.5992], ["Si", 0.1651, 0.6661, 0.5564], ["Si", 0.3328, 0.9998, 0.5562], ["Si", 0.166, 0.1665, 0.5559], ["Si", 0.3331, 0.4999, 0.5561], ["Si", 0.5, 0.8335, 0.5555], ["Si", 0.4996, 0.3347, 0.556], ["Si", 0.6662, 0.6667, 0.5555], ["Si", 0.834, 0.0003, 0.5562], ["Si", 0.6664, 0.1666, 0.5558], ["Si", 0.8337, 0.5003, 0.5557], ["Si", 0.0008, 0.8341, 0.5563], ["Si", 0.9992, 0.3337, 0.5563], ["C", 0.1667, 0.5, 0.5417], ["C", 0.3333, 0.8333, 0.5417], ["C", 0.1667, 1.0, 0.5417], ["C", 0.3333, 0.3333, 0.5417], ["C", 0.5, 0.6667, 0.5417], ["C", 0.5, 0.1667, 0.5417], ["C", 0.6667, 0.5, 0.5417], ["C", 0.8333, 0.8333, 0.5417], ["C", 0.6667, 1.0, 0.5417], ["C", 0.8333, 0.3333, 0.5417], ["C", 0.0, 0.6667, 0.5417], ["C", 0.0, 0.1667, 0.5417], ["Si", 0.1667, 0.5, 0.4994], ["Si", 0.3333, 0.8333, 0.4994], ["Si", 0.1667, 1.0, 0.4994], ["Si", 0.3333, 0.3333, 0.4994], ["Si", 0.5, 0.6667, 0.4994], ["Si", 0.5, 0.1667, 0.4994], ["Si", 0.6667, 0.5, 0.4994], ["Si", 0.8333, 0.8333, 0.4994], ["Si", 0.6667, 1.0, 0.4994], ["Si", 0.8333, 0.3333, 0.4994], ["Si", 0.0, 0.6667, 0.4994], ["Si", 0.0, 0.1667, 0.4994], ["C", 0.1667, 0.6667, 0.4853], ["C", 0.3333, 0.0, 0.4853], ["C", 0.1667, 0.1667, 0.4853], ["C", 0.3333, 0.5, 0.4853], ["C", 0.5, 0.8333, 0.4853], ["C", 0.5, 0.3333, 0.4853], ["C", 0.6667, 0.6667, 0.4853], ["C", 0.8333, 0.0, 0.4853], ["C", 0.6667, 0.1667, 0.4853], ["C", 0.8333, 0.5, 0.4853], ["C", 0.0, 0.8333, 0.4853], ["C", 0.0, 0.3333, 0.4853], ["Si", 0.1667, 0.6667, 0.4432], ["Si", 0.3333, 0.0, 0.4432], ["Si", 0.1667, 0.1667, 0.4432], ["Si", 0.3333, 0.5, 0.4432], ["Si", 0.5, 0.8333, 0.4432], ["Si", 0.5, 0.3333, 0.4432], ["Si", 0.6667, 0.6667, 0.4432], ["Si", 0.8333, 0.0, 0.4432], ["Si", 0.6667, 0.1667, 0.4432], ["Si", 0.8333, 0.5, 0.4432], ["Si", 0.0, 0.8333, 0.4432], ["Si", 0.0, 0.3333, 0.4432], ["C", 1.0, 0.5, 0.4293], ["C", 0.1667, 0.8333, 0.4293], ["C", 0.0, 0.0, 0.4293], ["C", 0.1667, 0.3333, 0.4293], ["C", 0.3333, 0.6667, 0.4293], ["C", 0.3333, 0.1667, 0.4293], ["C", 0.5, 0.5, 0.4293], ["C", 0.6667, 0.8333, 0.4293], ["C", 0.5, 1.0, 0.4293], ["C", 0.6667, 0.3333, 0.4293], ["C", 0.8333, 0.6667, 0.4293], ["C", 0.8333, 0.1667, 0.4293], ["Si", 1.0, 0.5, 0.387], ["Si", 0.1667, 0.8333, 0.387], ["Si", 0.0, 0.0, 0.387], ["Si", 0.1667, 0.3333, 0.387], ["Si", 0.3333, 0.6667, 0.387], ["Si", 0.3333, 0.1667, 0.387], ["Si", 0.5, 0.5, 0.387], ["Si", 0.6667, 0.8333, 0.387], ["Si", 0.5, 1.0, 0.387], ["Si", 0.6667, 0.3333, 0.387], ["Si", 0.8333, 0.6667, 0.387], ["Si", 0.8333, 0.1667, 0.387], ["C", 0.1667, 0.6667, 0.3729], ["C", 0.3333, 0.0, 0.3729], ["C", 0.1667, 0.1667, 0.3729], ["C", 0.3333, 0.5, 0.3729], ["C", 0.5, 0.8333, 0.3729], ["C", 0.5, 0.3333, 0.3729], ["C", 0.6667, 0.6667, 0.3729], ["C", 0.8333, 0.0, 0.3729], ["C", 0.6667, 0.1667, 0.3729], ["C", 0.8333, 0.5, 0.3729], ["C", 0.0, 0.8333, 0.3729], ["C", 0.0, 0.3333, 0.3729], ["H", 0.1667, 0.6667, 0.349], ["H", 0.3333, 0.0, 0.349], ["H", 0.1667, 0.1667, 0.349], ["H", 0.3333, 0.5, 0.349], ["H", 0.5, 0.8333, 0.349], ["H", 0.5, 0.3333, 0.349], ["H", 0.6667, 0.6667, 0.349], ["H", 0.8333, 0.0, 0.349], ["H", 0.6667, 0.1667, 0.349], ["H", 0.8333, 0.5, 0.349], ["H", 0.0, 0.8333, 0.349], ["H", 0.0, 0.3333, 0.349], ["Si", 0.0023, 0.5056, 0.001], ["Si", 0.1636, 0.8365, 0.002], ["Si", 0.0065, 0.0062, 0.0005], ["Si", 0.1669, 0.3363, 0.999], ["Si", 0.3349, 0.6671, 0.9987], ["Si", 0.3363, 0.1701, 0.9992], ["Si", 0.4995, 0.5017, 0.0], ["Si", 0.6705, 0.8435, 0.9987], ["Si", 0.4943, 0.0007, 0.9997], ["Si", 0.6663, 0.3366, 0.9993], ["Si", 0.8331, 0.6695, 0.001], ["Si", 0.8351, 0.1689, 0.0012], ["C", 0.1706, 0.6713, 0.0142], ["C", 0.3315, 0.0031, 0.0147], ["C", 0.1713, 0.173, 0.014], ["C", 0.3332, 0.5015, 0.0137], ["C", 0.5009, 0.8356, 0.0128], ["C", 0.5007, 0.3364, 0.0141], ["C", 0.6655, 0.6721, 0.0128], ["C", 0.8359, 0.0022, 0.0143], ["C", 0.6652, 0.1679, 0.0131], ["C", 0.8333, 0.5019, 0.0142], ["C", 0.9982, 0.8359, 0.0152], ["C", 0.0012, 0.3369, 0.014], ["Si", 0.1679, 0.6675, 0.0563], ["Si", 0.3331, 0.0009, 0.0564], ["Si", 0.168, 0.1682, 0.056], ["Si", 0.3331, 0.4999, 0.0559], ["Si", 0.5001, 0.8335, 0.0556], ["Si", 0.4997, 0.3337, 0.056], ["Si", 0.6662, 0.668, 0.0558], ["Si", 0.8334, 0.9997, 0.0563], ["Si", 0.6661, 0.167, 0.0558], ["Si", 0.8331, 0.4999, 0.0562], ["Si", 0.9997, 0.8339, 0.0567], ["Si", 0.0004, 0.3339, 0.0562], ["C", 0.1667, 0.5, 0.0701], ["C", 0.3333, 0.8333, 0.0701], ["C", 0.1667, 1.0, 0.0701], ["C", 0.3333, 0.3333, 0.0701], ["C", 0.5, 0.6667, 0.0701], ["C", 0.5, 0.1667, 0.0701], ["C", 0.6667, 0.5, 0.0701], ["C", 0.8333, 0.8333, 0.0701], ["C", 0.6667, 1.0, 0.0701], ["C", 0.8333, 0.3333, 0.0701], ["C", 0.0, 0.6667, 0.0701], ["C", 0.0, 0.1667, 0.0701], ["Si", 0.1667, 0.5, 0.1124], ["Si", 0.3333, 0.8333, 0.1124], ["Si", 0.1667, 1.0, 0.1124], ["Si", 0.3333, 0.3333, 0.1124], ["Si", 0.5, 0.6667, 0.1124], ["Si", 0.5, 0.1667, 0.1124], ["Si", 0.6667, 0.5, 0.1124], ["Si", 0.8333, 0.8333, 0.1124], ["Si", 0.6667, 1.0, 0.1124], ["Si", 0.8333, 0.3333, 0.1124], ["Si", 0.0, 0.6667, 0.1124], ["Si", 0.0, 0.1667, 0.1124], ["C", 0.1667, 0.6667, 0.1265], ["C", 0.3333, 0.0, 0.1265], ["C", 0.1667, 0.1667, 0.1265], ["C", 0.3333, 0.5, 0.1265], ["C", 0.5, 0.8333, 0.1265], ["C", 0.5, 0.3333, 0.1265], ["C", 0.6667, 0.6667, 0.1265], ["C", 0.8333, 0.0, 0.1265], ["C", 0.6667, 0.1667, 0.1265], ["C", 0.8333, 0.5, 0.1265], ["C", 0.0, 0.8333, 0.1265], ["C", 0.0, 0.3333, 0.1265], ["Si", 0.1667, 0.6667, 0.1687], ["Si", 0.3333, 0.0, 0.1687], ["Si", 0.1667, 0.1667, 0.1687], ["Si", 0.3333, 0.5, 0.1687], ["Si", 0.5, 0.8333, 0.1687], ["Si", 0.5, 0.3333, 0.1687], ["Si", 0.6667, 0.6667, 0.1687], ["Si", 0.8333, 0.0, 0.1687], ["Si", 0.6667, 0.1667, 0.1687], ["Si", 0.8333, 0.5, 0.1687], ["Si", 0.0, 0.8333, 0.1687], ["Si", 0.0, 0.3333, 0.1687], ["C", 1.0, 0.5, 0.1826], ["C", 0.1667, 0.8333, 0.1826], ["C", 0.0, 0.0, 0.1826], ["C", 0.1667, 0.3333, 0.1826], ["C", 0.3333, 0.6667, 0.1826], ["C", 0.3333, 0.1667, 0.1826], ["C", 0.5, 0.5, 0.1826], ["C", 0.6667, 0.8333, 0.1826], ["C", 0.5, 1.0, 0.1826], ["C", 0.6667, 0.3333, 0.1826], ["C", 0.8333, 0.6667, 0.1826], ["C", 0.8333, 0.1667, 0.1826], ["Si", 1.0, 0.5, 0.2249], ["Si", 0.1667, 0.8333, 0.2249], ["Si", 0.0, 0.0, 0.2249], ["Si", 0.1667, 0.3333, 0.2249], ["Si", 0.3333, 0.6667, 0.2249], ["Si", 0.3333, 0.1667, 0.2249], ["Si", 0.5, 0.5, 0.2249], ["Si", 0.6667, 0.8333, 0.2249], ["Si", 0.5, 1.0, 0.2249], ["Si", 0.6667, 0.3333, 0.2249], ["Si", 0.8333, 0.6667, 0.2249], ["Si", 0.8333, 0.1667, 0.2249], ["C", 0.1667, 0.6667, 0.2389], ["C", 0.3333, 0.0, 0.2389], ["C", 0.1667, 0.1667, 0.2389], ["C", 0.3333, 0.5, 0.2389], ["C", 0.5, 0.8333, 0.2389], ["C", 0.5, 0.3333, 0.2389], ["C", 0.6667, 0.6667, 0.2389], ["C", 0.8333, 0.0, 0.2389], ["C", 0.6667, 0.1667, 0.2389], ["C", 0.8333, 0.5, 0.2389], ["C", 0.0, 0.8333, 0.2389], ["C", 0.0, 0.3333, 0.2389], ["H", 0.1667, 0.6667, 0.2628], ["H", 0.3333, 0.0, 0.2628], ["H", 0.1667, 0.1667, 0.2628], ["H", 0.3333, 0.5, 0.2628], ["H", 0.5, 0.8333, 0.2628], ["H", 0.5, 0.3333, 0.2628], ["H", 0.6667, 0.6667, 0.2628], ["H", 0.8333, 0.0, 0.2628], ["H", 0.6667, 0.1667, 0.2628], ["H", 0.8333, 0.5, 0.2628], ["H", 0.0, 0.8333, 0.2628], ["H", 0.0, 0.3333, 0.2628], ["Zr", 0.3083, 0.1901, 0.8726], ["Zr", 0.0579, 0.3335, 0.8608], ["O", 0.616, 0.465, 0.6935], ["O", 0.4654, 0.8015, 0.8443], ["O", 0.6749, 0.8678, 0.9598], ["O", 0.4866, 0.5515, 0.7277], ["O", 0.5165, 0.1934, 0.8999], ["O", 0.8688, 0.6309, 0.7037], ["O", 0.0268, 0.0229, 0.9649], ["O", 0.9365, 0.6877, 0.7623], ["O", 0.1116, 0.1725, 0.8671], ["Zr", 0.5227, 0.3567, 0.9325], ["O", 0.148, 0.8405, 0.9654], ["Zr", 0.5352, 0.4332, 0.8142], ["O", 0.8388, 0.5803, 0.8634], ["O", 0.4166, 0.3722, 0.8513], ["Zr", 0.0208, 0.0616, 0.8221], ["O", 0.6834, 0.6305, 0.8282], ["O", 0.4236, 0.9251, 0.8992], ["O", 0.6866, 0.2065, 0.6993], ["O", 0.1618, 0.3397, 0.962], ["O", 0.4911, 0.0314, 0.7619], ["Zr", 0.7468, 0.7105, 0.8743], ["O", 0.4423, 0.7142, 0.7698], ["O", 0.4812, 0.282, 0.7368], ["O", 0.6387, 0.005, 0.8106], ["O", 0.0464, 0.0439, 0.7179], ["Si", 0.475, 0.3982, 0.7153], ["O", 0.6001, 0.2891, 0.8207], ["O", 0.3296, 0.3044, 0.9123], ["Si", 0.9781, 0.6428, 0.7306], ["O", 0.4649, 0.9865, 0.964], ["O", 0.1838, 0.8189, 0.8596], ["O", 0.1972, 0.0316, 0.9109], ["O", 0.8971, 0.0429, 0.9183], ["O", 0.0207, 0.0074, 0.6506], ["O", 0.2497, 0.5944, 0.7004], ["O", 0.6757, 0.0831, 0.9219], ["O", 0.0184, 0.5225, 0.9649], ["Zr", 0.306, 0.4958, 0.6733], ["Si", 0.6362, 0.9293, 0.8435], ["O", 0.8193, 0.666, 0.6478], ["O", 0.1645, 0.2318, 0.8001], ["Zr", 0.7938, 0.4181, 0.6806], ["O", 0.1749, 0.8298, 0.6507], ["Si", 0.5307, 0.6262, 0.7614], ["O", 0.9218, 0.9652, 0.783], ["O", 0.6674, 0.8318, 0.6489], ["O", 0.7458, 0.8843, 0.7019], ["O", 0.8567, 0.3433, 0.8608], ["Zr", 0.1847, 0.1002, 0.6812], ["Zr", 0.1443, 0.5116, 0.9319], ["O", 0.611, 0.5474, 0.909], ["Zr", 0.664, 0.0018, 0.6753], ["Zr", 0.3078, 0.9584, 0.9347], ["O", 0.3354, 0.6015, 0.9051], ["Zr", 0.4355, 0.8735, 0.7888], ["O", 0.9074, 0.5013, 0.9135], ["O", 0.9213, 0.183, 0.831], ["O", 0.302, 0.0183, 0.6998], ["O", 0.1196, 0.4234, 0.7695], ["Zr", 0.491, 0.1053, 0.7216], ["O", 0.0731, 0.3301, 0.9081], ["O", 0.9644, 0.4868, 0.6516], ["Si", 0.7732, 0.0308, 0.9397], ["O", 0.8926, 0.1931, 0.7436], ["O", 0.3878, 0.4752, 0.7869], ["O", 0.6326, 0.7939, 0.8982], ["O", 0.8177, 0.1541, 0.6494], ["O", 0.483, 0.9143, 0.7039], ["O", 0.2449, 0.843, 0.8034], ["O", 0.346, 0.1693, 0.9621], ["O", 0.3309, 0.6751, 0.6483], ["O", 0.7682, 0.8968, 0.8467], ["Si", 0.9156, 0.501, 0.8771], ["O", 0.3308, 0.1747, 0.648], ["O", 0.5072, 0.544, 0.6509], ["O", 0.3381, 0.6509, 0.9619], ["O", 0.1831, 0.7336, 0.919], ["O", 0.9399, 0.4672, 0.7325], ["Zr", 0.8734, 0.997, 0.7387], ["O", 0.653, 0.3414, 0.9631], ["Zr", 0.7508, 0.2348, 0.8205], ["Zr", 0.8206, 0.7371, 0.7887], ["O", 0.9915, 0.8366, 0.8231], ["O", 0.8549, 0.3432, 0.7856], ["O", 0.0913, 0.5462, 0.874], ["O", 0.84, 0.1557, 0.9653], ["O", 0.1418, 0.749, 0.7212], ["Zr", 0.2761, 0.7915, 0.6858], ["O", 0.6655, 0.3374, 0.6471], ["O", 0.159, 0.3323, 0.6492], ["O", 0.629, 0.5492, 0.7747], ["O", 0.8363, 0.6719, 0.9649], ["O", 0.3185, 0.3252, 0.6978], ["Zr", 0.2957, 0.7334, 0.8754], ["O", 0.6461, 0.068, 0.8635], ["O", 0.5049, 0.9857, 0.6482], ["O", 0.9086, 0.7887, 0.9029], ["O", 0.5014, 0.5019, 0.9629], ["Si", 0.576, 0.0777, 0.8952], ["Zr", 0.9727, 0.7006, 0.9323], ["Zr", 0.7063, 0.6874, 0.6786], ["O", 0.6969, 0.7844, 0.759], ["Si", 0.1614, 0.8807, 0.8287], ["O", 0.2281, 0.0551, 0.8344], ["Zr", 0.1096, 0.1613, 0.9293], ["Si", 0.2144, 0.4016, 0.7953], ["O", 0.1947, 0.4595, 0.8281], ["Zr", 0.5177, 0.6627, 0.9289], ["Si", 0.9542, 0.3563, 0.7566]]}, "structure_after_r2scan": {"lattice_angstrom": [[9.228, 5.328, 0.0], [-9.228, 5.328, 0.0], [0.0, 0.0, 44.791]], "sites_fractional": [["Si", 0.9936, 0.4963, 0.614], ["Si", 0.1685, 0.8353, 0.6143], ["Si", 0.0025, 0.0001, 0.6129], ["Si", 0.162, 0.331, 0.6113], ["Si", 0.3316, 0.6668, 0.6117], ["Si", 0.3339, 0.1685, 0.6113], ["Si", 0.5011, 0.505, 0.6122], ["Si", 0.6659, 0.8311, 0.6108], ["Si", 0.501, 0.9976, 0.612], ["Si", 0.6649, 0.3319, 0.6106], ["Si", 0.8337, 0.6667, 0.6104], ["Si", 0.8318, 0.1656, 0.612], ["C", 0.1631, 0.6657, 0.5997], ["C", 0.3343, 0.9997, 0.5986], ["C", 0.1657, 0.1667, 0.5976], ["C", 0.3321, 0.4996, 0.5983], ["C", 0.4992, 0.831, 0.5974], ["C", 0.4998, 0.3368, 0.5982], ["C", 0.667, 0.6666, 0.5972], ["C", 0.8342, 0.9992, 0.5985], ["C", 0.6654, 0.1651, 0.5975], ["C", 0.8324, 0.4998, 0.5976], ["C", 0.002, 0.8334, 0.5986], ["C", 0.9971, 0.3331, 0.5982], ["Si", 0.1654, 0.6664, 0.5566], ["Si", 0.3334, 0.9994, 0.5562], ["Si", 0.1661, 0.1664, 0.5557], ["Si", 0.3333, 0.4998, 0.5558], ["Si", 0.4997, 0.8329, 0.5556], ["Si", 0.4998, 0.3343, 0.5558], ["Si", 0.6664, 0.6663, 0.5553], ["Si", 0.8338, 1.0, 0.556], ["Si", 0.6663, 0.166, 0.5557], ["Si", 0.8337, 0.5, 0.5556], ["Si", 0.001, 0.8335, 0.5561], ["Si", 0.9991, 0.3334, 0.556], ["C", 0.1667, 0.5, 0.5417], ["C", 0.3333, 0.8333, 0.5417], ["C", 0.1667, 1.0, 0.5417], ["C", 0.3333, 0.3333, 0.5417], ["C", 0.5, 0.6667, 0.5417], ["C", 0.5, 0.1667, 0.5417], ["C", 0.6667, 0.5, 0.5417], ["C", 0.8333, 0.8333, 0.5417], ["C", 0.6667, 1.0, 0.5417], ["C", 0.8333, 0.3333, 0.5417], ["C", 0.0, 0.6667, 0.5417], ["C", 0.0, 0.1667, 0.5417], ["Si", 0.1667, 0.5, 0.4994], ["Si", 0.3333, 0.8333, 0.4994], ["Si", 0.1667, 1.0, 0.4994], ["Si", 0.3333, 0.3333, 0.4994], ["Si", 0.5, 0.6667, 0.4994], ["Si", 0.5, 0.1667, 0.4994], ["Si", 0.6667, 0.5, 0.4994], ["Si", 0.8333, 0.8333, 0.4994], ["Si", 0.6667, 1.0, 0.4994], ["Si", 0.8333, 0.3333, 0.4994], ["Si", 0.0, 0.6667, 0.4994], ["Si", 0.0, 0.1667, 0.4994], ["C", 0.1667, 0.6667, 0.4853], ["C", 0.3333, 0.0, 0.4853], ["C", 0.1667, 0.1667, 0.4853], ["C", 0.3333, 0.5, 0.4853], ["C", 0.5, 0.8333, 0.4853], ["C", 0.5, 0.3333, 0.4853], ["C", 0.6667, 0.6667, 0.4853], ["C", 0.8333, 0.0, 0.4853], ["C", 0.6667, 0.1667, 0.4853], ["C", 0.8333, 0.5, 0.4853], ["C", 0.0, 0.8333, 0.4853], ["C", 0.0, 0.3333, 0.4853], ["Si", 0.1667, 0.6667, 0.4432], ["Si", 0.3333, 0.0, 0.4432], ["Si", 0.1667, 0.1667, 0.4432], ["Si", 0.3333, 0.5, 0.4432], ["Si", 0.5, 0.8333, 0.4432], ["Si", 0.5, 0.3333, 0.4432], ["Si", 0.6667, 0.6667, 0.4432], ["Si", 0.8333, 0.0, 0.4432], ["Si", 0.6667, 0.1667, 0.4432], ["Si", 0.8333, 0.5, 0.4432], ["Si", 0.0, 0.8333, 0.4432], ["Si", 0.0, 0.3333, 0.4432], ["C", 1.0, 0.5, 0.4293], ["C", 0.1667, 0.8333, 0.4293], ["C", 0.0, 0.0, 0.4293], ["C", 0.1667, 0.3333, 0.4293], ["C", 0.3333, 0.6667, 0.4293], ["C", 0.3333, 0.1667, 0.4293], ["C", 0.5, 0.5, 0.4293], ["C", 0.6667, 0.8333, 0.4293], ["C", 0.5, 1.0, 0.4293], ["C", 0.6667, 0.3333, 0.4293], ["C", 0.8333, 0.6667, 0.4293], ["C", 0.8333, 0.1667, 0.4293], ["Si", 1.0, 0.5, 0.387], ["Si", 0.1667, 0.8333, 0.387], ["Si", 0.0, 0.0, 0.387], ["Si", 0.1667, 0.3333, 0.387], ["Si", 0.3333, 0.6667, 0.387], ["Si", 0.3333, 0.1667, 0.387], ["Si", 0.5, 0.5, 0.387], ["Si", 0.6667, 0.8333, 0.387], ["Si", 0.5, 1.0, 0.387], ["Si", 0.6667, 0.3333, 0.387], ["Si", 0.8333, 0.6667, 0.387], ["Si", 0.8333, 0.1667, 0.387], ["C", 0.1667, 0.6667, 0.3729], ["C", 0.3333, 0.0, 0.3729], ["C", 0.1667, 0.1667, 0.3729], ["C", 0.3333, 0.5, 0.3729], ["C", 0.5, 0.8333, 0.3729], ["C", 0.5, 0.3333, 0.3729], ["C", 0.6667, 0.6667, 0.3729], ["C", 0.8333, 0.0, 0.3729], ["C", 0.6667, 0.1667, 0.3729], ["C", 0.8333, 0.5, 0.3729], ["C", 0.0, 0.8333, 0.3729], ["C", 0.0, 0.3333, 0.3729], ["H", 0.1667, 0.6667, 0.349], ["H", 0.3333, 0.0, 0.349], ["H", 0.1667, 0.1667, 0.349], ["H", 0.3333, 0.5, 0.349], ["H", 0.5, 0.8333, 0.349], ["H", 0.5, 0.3333, 0.349], ["H", 0.6667, 0.6667, 0.349], ["H", 0.8333, 0.0, 0.349], ["H", 0.6667, 0.1667, 0.349], ["H", 0.8333, 0.5, 0.349], ["H", 0.0, 0.8333, 0.349], ["H", 0.0, 0.3333, 0.349], ["Si", 0.0014, 0.5023, 0.0009], ["Si", 0.1629, 0.8321, 0.0015], ["Si", 0.0057, 0.0022, 0.001], ["Si", 0.1667, 0.3331, 0.9997], ["Si", 0.3353, 0.6644, 0.9987], ["Si", 0.3345, 0.1676, 0.9993], ["Si", 0.4989, 0.4981, 0.9996], ["Si", 0.6706, 0.8404, 0.9989], ["Si", 0.4945, 0.9986, 0.9994], ["Si", 0.6661, 0.3332, 0.9988], ["Si", 0.8329, 0.6665, 0.0004], ["Si", 0.8356, 0.1659, 0.001], ["C", 0.1702, 0.668, 0.0139], ["C", 0.3307, 0.0002, 0.0142], ["C", 0.1702, 0.17, 0.0143], ["C", 0.3335, 0.499, 0.0136], ["C", 0.501, 0.8338, 0.0125], ["C", 0.5007, 0.3337, 0.0138], ["C", 0.6653, 0.6691, 0.0123], ["C", 0.8357, 0.9997, 0.0144], ["C", 0.6658, 0.1654, 0.0127], ["C", 0.8327, 0.4992, 0.0138], ["C", 0.9981, 0.8323, 0.0149], ["C", 0.0007, 0.3344, 0.0139], ["Si", 0.1678, 0.667, 0.0562], ["Si", 0.3327, 0.0003, 0.0562], ["Si", 0.1679, 0.1677, 0.0562], ["Si", 0.3332, 0.4995, 0.056], ["Si", 0.5001, 0.8331, 0.0556], ["Si", 0.4998, 0.3332, 0.056], ["Si", 0.6662, 0.6674, 0.0557], ["Si", 0.8333, 0.9992, 0.0564], ["Si", 0.6662, 0.1665, 0.0556], ["Si", 0.8329, 0.4994, 0.056], ["Si", 0.9995, 0.833, 0.0566], ["Si", 0.0002, 0.3335, 0.0562], ["C", 0.1667, 0.5, 0.0701], ["C", 0.3333, 0.8333, 0.0701], ["C", 0.1667, 1.0, 0.0701], ["C", 0.3333, 0.3333, 0.0701], ["C", 0.5, 0.6667, 0.0701], ["C", 0.5, 0.1667, 0.0701], ["C", 0.6667, 0.5, 0.0701], ["C", 0.8333, 0.8333, 0.0701], ["C", 0.6667, 1.0, 0.0701], ["C", 0.8333, 0.3333, 0.0701], ["C", 0.0, 0.6667, 0.0701], ["C", 0.0, 0.1667, 0.0701], ["Si", 0.1667, 0.5, 0.1124], ["Si", 0.3333, 0.8333, 0.1124], ["Si", 0.1667, 1.0, 0.1124], ["Si", 0.3333, 0.3333, 0.1124], ["Si", 0.5, 0.6667, 0.1124], ["Si", 0.5, 0.1667, 0.1124], ["Si", 0.6667, 0.5, 0.1124], ["Si", 0.8333, 0.8333, 0.1124], ["Si", 0.6667, 1.0, 0.1124], ["Si", 0.8333, 0.3333, 0.1124], ["Si", 0.0, 0.6667, 0.1124], ["Si", 0.0, 0.1667, 0.1124], ["C", 0.1667, 0.6667, 0.1265], ["C", 0.3333, 0.0, 0.1265], ["C", 0.1667, 0.1667, 0.1265], ["C", 0.3333, 0.5, 0.1265], ["C", 0.5, 0.8333, 0.1265], ["C", 0.5, 0.3333, 0.1265], ["C", 0.6667, 0.6667, 0.1265], ["C", 0.8333, 0.0, 0.1265], ["C", 0.6667, 0.1667, 0.1265], ["C", 0.8333, 0.5, 0.1265], ["C", 0.0, 0.8333, 0.1265], ["C", 0.0, 0.3333, 0.1265], ["Si", 0.1667, 0.6667, 0.1687], ["Si", 0.3333, 0.0, 0.1687], ["Si", 0.1667, 0.1667, 0.1687], ["Si", 0.3333, 0.5, 0.1687], ["Si", 0.5, 0.8333, 0.1687], ["Si", 0.5, 0.3333, 0.1687], ["Si", 0.6667, 0.6667, 0.1687], ["Si", 0.8333, 0.0, 0.1687], ["Si", 0.6667, 0.1667, 0.1687], ["Si", 0.8333, 0.5, 0.1687], ["Si", 0.0, 0.8333, 0.1687], ["Si", 0.0, 0.3333, 0.1687], ["C", 1.0, 0.5, 0.1826], ["C", 0.1667, 0.8333, 0.1826], ["C", 0.0, 0.0, 0.1826], ["C", 0.1667, 0.3333, 0.1826], ["C", 0.3333, 0.6667, 0.1826], ["C", 0.3333, 0.1667, 0.1826], ["C", 0.5, 0.5, 0.1826], ["C", 0.6667, 0.8333, 0.1826], ["C", 0.5, 1.0, 0.1826], ["C", 0.6667, 0.3333, 0.1826], ["C", 0.8333, 0.6667, 0.1826], ["C", 0.8333, 0.1667, 0.1826], ["Si", 1.0, 0.5, 0.2249], ["Si", 0.1667, 0.8333, 0.2249], ["Si", 0.0, 0.0, 0.2249], ["Si", 0.1667, 0.3333, 0.2249], ["Si", 0.3333, 0.6667, 0.2249], ["Si", 0.3333, 0.1667, 0.2249], ["Si", 0.5, 0.5, 0.2249], ["Si", 0.6667, 0.8333, 0.2249], ["Si", 0.5, 1.0, 0.2249], ["Si", 0.6667, 0.3333, 0.2249], ["Si", 0.8333, 0.6667, 0.2249], ["Si", 0.8333, 0.1667, 0.2249], ["C", 0.1667, 0.6667, 0.2389], ["C", 0.3333, 0.0, 0.2389], ["C", 0.1667, 0.1667, 0.2389], ["C", 0.3333, 0.5, 0.2389], ["C", 0.5, 0.8333, 0.2389], ["C", 0.5, 0.3333, 0.2389], ["C", 0.6667, 0.6667, 0.2389], ["C", 0.8333, 0.0, 0.2389], ["C", 0.6667, 0.1667, 0.2389], ["C", 0.8333, 0.5, 0.2389], ["C", 0.0, 0.8333, 0.2389], ["C", 0.0, 0.3333, 0.2389], ["H", 0.1667, 0.6667, 0.2628], ["H", 0.3333, 0.0, 0.2628], ["H", 0.1667, 0.1667, 0.2628], ["H", 0.3333, 0.5, 0.2628], ["H", 0.5, 0.8333, 0.2628], ["H", 0.5, 0.3333, 0.2628], ["H", 0.6667, 0.6667, 0.2628], ["H", 0.8333, 0.0, 0.2628], ["H", 0.6667, 0.1667, 0.2628], ["H", 0.8333, 0.5, 0.2628], ["H", 0.0, 0.8333, 0.2628], ["H", 0.0, 0.3333, 0.2628], ["Zr", 0.3023, 0.1499, 0.8724], ["Zr", 0.0553, 0.3044, 0.8613], ["O", 0.6231, 0.457, 0.6914], ["O", 0.4666, 0.7712, 0.8446], ["O", 0.6788, 0.8633, 0.9596], ["O", 0.4885, 0.5274, 0.7257], ["O", 0.5024, 0.1563, 0.9008], ["O", 0.8795, 0.5953, 0.7037], ["O", 0.0267, 0.0143, 0.9654], ["O", 0.9512, 0.6505, 0.7627], ["O", 0.1115, 0.144, 0.8658], ["Zr", 0.5129, 0.3403, 0.9331], ["O", 0.1474, 0.8271, 0.9645], ["Zr", 0.5362, 0.406, 0.8148], ["O", 0.8265, 0.5444, 0.8627], ["O", 0.434, 0.3325, 0.8536], ["Zr", 0.008, 0.0238, 0.8229], ["O", 0.6895, 0.6099, 0.8273], ["O", 0.4341, 0.8927, 0.9026], ["O", 0.6927, 0.1876, 0.6997], ["O", 0.1636, 0.3348, 0.9623], ["O", 0.4981, 0.9912, 0.7634], ["Zr", 0.7421, 0.6791, 0.8741], ["O", 0.4916, 0.6932, 0.7718], ["O", 0.495, 0.2632, 0.7338], ["O", 0.6423, 0.9742, 0.812], ["O", 0.0642, 0.0032, 0.7159], ["Si", 0.4792, 0.3745, 0.7124], ["O", 0.6098, 0.2653, 0.8154], ["O", 0.3252, 0.2806, 0.9101], ["Si", 0.9924, 0.6123, 0.73], ["O", 0.4668, 0.986, 0.9635], ["O", 0.2261, 0.8487, 0.8614], ["O", 0.1924, 0.0089, 0.9121], ["O", 0.9037, 0.0318, 0.9183], ["O", 0.0196, 0.0003, 0.6492], ["O", 0.2718, 0.5884, 0.7011], ["O", 0.6883, 0.0772, 0.9215], ["O", 0.0142, 0.5153, 0.9644], ["Zr", 0.3081, 0.4744, 0.674], ["Si", 0.6378, 0.9013, 0.8457], ["O", 0.8232, 0.6662, 0.6476], ["O", 0.1186, 0.1778, 0.7948], ["Zr", 0.7995, 0.3998, 0.6799], ["O", 0.1801, 0.8475, 0.6517], ["Si", 0.5741, 0.6198, 0.7552], ["O", 0.9054, 0.9186, 0.7838], ["O", 0.6664, 0.8237, 0.6481], ["O", 0.7658, 0.8858, 0.6991], ["O", 0.8582, 0.3186, 0.8602], ["Zr", 0.1869, 0.0445, 0.6772], ["Zr", 0.1458, 0.4928, 0.9337], ["O", 0.6046, 0.5309, 0.9089], ["Zr", 0.6764, 0.9981, 0.675], ["Zr", 0.3078, 0.936, 0.9339], ["O", 0.3334, 0.5831, 0.9053], ["Zr", 0.4462, 0.8358, 0.7904], ["O", 0.9221, 0.481, 0.9119], ["O", 0.9143, 0.1489, 0.8331], ["O", 0.3264, 0.9965, 0.6995], ["O", 0.1366, 0.405, 0.7687], ["Zr", 0.5043, 0.082, 0.7239], ["O", 0.0811, 0.3182, 0.9077], ["O", 0.9686, 0.4831, 0.6506], ["Si", 0.7829, 0.0249, 0.9402], ["O", 0.9202, 0.1714, 0.7402], ["O", 0.3736, 0.4026, 0.7911], ["O", 0.6314, 0.7771, 0.8966], ["O", 0.8216, 0.1561, 0.6485], ["O", 0.4994, 0.8954, 0.7038], ["O", 0.2579, 0.8152, 0.8051], ["O", 0.3406, 0.1704, 0.962], ["O", 0.328, 0.6637, 0.6485], ["O", 0.7721, 0.8708, 0.8475], ["Si", 0.9178, 0.4783, 0.8756], ["O", 0.3312, 0.1704, 0.6472], ["O", 0.5071, 0.5369, 0.6499], ["O", 0.3389, 0.6476, 0.9618], ["O", 0.1816, 0.7145, 0.9179], ["O", 0.9615, 0.4407, 0.7315], ["Zr", 0.8974, 0.9728, 0.7366], ["O", 0.6524, 0.3341, 0.9624], ["Zr", 0.7541, 0.2055, 0.8196], ["Zr", 0.8355, 0.7032, 0.7882], ["O", 0.0036, 0.8046, 0.8228], ["O", 0.8628, 0.3002, 0.7837], ["O", 0.0928, 0.5381, 0.8677], ["O", 0.8481, 0.153, 0.965], ["O", 0.1512, 0.7309, 0.7194], ["Zr", 0.2944, 0.7807, 0.6853], ["O", 0.6673, 0.331, 0.6467], ["O", 0.1568, 0.3359, 0.6478], ["O", 0.6329, 0.5273, 0.7743], ["O", 0.8351, 0.6647, 0.9641], ["O", 0.3218, 0.302, 0.696], ["Zr", 0.2951, 0.7143, 0.8757], ["O", 0.6388, 0.0402, 0.8639], ["O", 0.5101, 0.9799, 0.6483], ["O", 0.9087, 0.7558, 0.9014], ["O", 0.4984, 0.4936, 0.9623], ["Si", 0.575, 0.0521, 0.8964], ["Zr", 0.9711, 0.6748, 0.9331], ["Zr", 0.7039, 0.6788, 0.6773], ["O", 0.7399, 0.7475, 0.7473], ["Si", 0.1783, 0.8695, 0.8281], ["O", 0.2284, 0.0423, 0.8294], ["Zr", 0.1161, 0.1479, 0.9303], ["Si", 0.2061, 0.353, 0.7953], ["O", 0.1871, 0.4122, 0.8278], ["Zr", 0.5197, 0.6567, 0.9288], ["Si", 0.9713, 0.3282, 0.7555]]}, "definitions": "The barrier for holes is the channel's valence edge less the insulator's, and that for electrons is the insulator's conduction edge less the channel's. By our own rule, the glass's valence edge passes over one filled level for every 20 anions, which in oxides usually puts it 0.2 to 0.7 eV under the highest, and with nitrogen can put it further. Its conduction edge passes over up to as many empty levels that are spread over fewer than ten atoms.", "run_times": ["r²SCAN and HSE06 on the channel's crystal (8 atoms): 8 s on 16 vCPUs (Intel Xeon).", "melt, quench and vibrations of the glass with PET-MAD, 6 runs (102 atoms): 1,764 to 1,959 s each on 4 vCPUs (AMD EPYC).", "r²SCAN relaxation of the glass in the DFT code, 6 runs (102 atoms): 129 to 312 s each on 16 vCPUs (AMD EPYC, Intel Xeon).", "levels of the glass in the DFT code, once with HSE06 and twice with dielectric-dependent PBE0, 6 runs (102 atoms): 191 to 314 s each on 16 vCPUs (AMD EPYC, Intel Xeon).", "melt and quench of the insulator on the channel with PET-MAD, 10 runs (279 atoms): 809 to 1,711 s each on 16 vCPUs (AMD EPYC, Intel Xeon).", "r²SCAN relaxation of the stack in the DFT code, 10 runs (375 atoms): 168 to 806 s each on 16 vCPUs (AMD EPYC, Intel Xeon)."]}